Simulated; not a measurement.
{"material": "amorphous SiO₂/largely crystalline HfO₂ with an oxide layer of 75% Ba and 25% Pb", "family": "dipole layers between amorphous silica and largely crystalline hafnia", "design": {"dopant": "Pb", "codopant": "Ba", "share": 75}, "added_cations_1e14_per_cm2": {"Ba": 5.44, "Pb": 1.81}, "method": "Learned potentials made this structure. NEP89 quenched the two films, and PET-MAD relaxed them, and then, with every mass set to 25 u, melted the middle of the stack at 5000 K, held it at 3200 K for 4.5 ps, cooled it to 1400 K in 9 ps and then to 100 K, and relaxed it. r²SCAN at 500 eV (PAW, Γ point, dipole correction) then relaxed it for up to 12 steps, towards 0.12 eV/Å. Atoms tagged 0 stayed where the potentials put them, and those tagged 2 moved as one body. The undoped stacks' and crystalline oxides' values were calculated beforehand in the DFT code, with the same PAW files. A threshold shift is the vacuum step of a blank, which is the same stack with a layer of HfO₂, less this stack's.", "check_against_measurements": "This method missed its check: for six elements, differences between mean shifts were 0.32 V off, where 0.25 was allowed and predicting no change gives 0.44. That supports a large change's direction, and not its size. The other quantities are unchecked. No measured shift was compared for Ba. No measured shift was compared for Pb.", "limits": "There is no silicon channel, gate metal or fixed charge, and the layer was put at the interface by hand. The potentials have no explicit long-range electrostatics. PET-MAD's energies favour large dipoles more than r²SCAN's do, so it probably exaggerates differences between layers. The slab's free faces can set its gap. The melt's height is fixed by an assumed volume for each oxide, which the added thickness mostly repeats.", "note": "This is one small glass. Its step scatters from glass to glass by 0.6 to 1.2 V, depending on the layer, so only the mean of many is a prediction. A state's shares are as the DFT code divides it among the atoms, and another division would give other shares.", "zero_of_the_shifts": "The blank only adds HfO₂ to HfO₂, which should shift nothing, yet its vacuum step lies 0.26 ± 0.05 V from that of the stack with no layer, for an unknown cause. So the zero of these shifts is unsure by about that much, and those from the blank were mostly more negative than the measured ones.", "threshold_shift_of_all_cells_V": {"mean": -1.368, "standard_error": 0.085, "cells": 128, "mean_from_the_stack_with_no_layer": -1.103}, "r2SCAN": {"vacuum_step_hafnia_less_silica_eV": -0.372, "slab_gap_eV": 4.178, "highest_filled_state_shares": {"Si": 0.0, "O": 0.95, "Hf": 0.05, "Ba": 0.0, "Pb": 0.0}, "lowest_empty_state_shares": {"Si": 0.01, "O": 0.45, "Hf": 0.13, "Ba": 0.2, "Pb": 0.21}, "threshold_shift_V": -0.876, "largest_force_left_eV_per_angstrom": 0.099, "dopants": {"Ba": {"effective_coordination_number": 5.87, "oxygen_bond_angstrom": 2.703, "share_of_its_oxygens_on_Si": 0.52, "share_of_its_oxygens_on_Hf": 0.56}, "Pb": {"effective_coordination_number": 3.5, "oxygen_bond_angstrom": 2.348, "share_of_its_oxygens_on_Si": 0.12, "share_of_its_oxygens_on_Hf": 0.88}}, "Si_O_Si_bridges": 44, "oxygens_on_one_Si": 8, "O_O_bonds": 0}, "structure_from_the_learned_potentials": {"cell_angstrom": [10.5, 10.5, 30.0], "elements": "Si O O O O O O Si O Si O O Si O Si Si O O O O O O O Si O Si Si Si O Si O O Si O Si O O O Si Si O O O O O O Si Si O O O O O O Si Si O O O O O Si Si O O O O Si O Si O Si Hf O O Hf O O Hf Hf Hf O O Hf O O Hf O O O O O O Hf Hf O O Hf O O O O O O O O Hf O O Hf O O Hf Hf O O Hf O O O O O O Hf O Hf O O O Hf O O O Hf Hf Hf Hf O O O O O Hf Hf O O O Ba Pb Ba Ba O Pb Ba O Ba O O Ba O", "tags": "1110101010101110100110010101011000111110100101100001110011010011010000012111122211122211212122121112111211122212212212112221211112122121212122221111111111111111", "positions_angstrom": [[8.657, 3.783, 11.651], [4.958, 2.201, 11.982], [1.04, 5.997, 13.099], [4.388, 4.452, 6.272], [2.381, 7.912, 11.893], [7.135, 4.186, 6.205], [2.3, 2.747, 11.979], [8.097, 5.47, 6.58], [10.169, 3.48, 11.227], [2.338, 1.19, 6.016], [6.487, 1.432, 9.998], [5.652, 2.505, 7.649], [5.25, 8.109, 9.78], [7.553, 6.59, 10.124], [10.383, 5.156, 13.936], [0.326, 8.301, 8.641], [6.664, 8.93, 10.013], [5.387, 7.601, 8.25], [7.51, 8.94, 7.183], [6.651, 0.221, 12.369], [6.062, 5.053, 12.389], [2.685, 3.723, 7.984], [7.8, 0.941, 7.774], [0.794, 2.298, 11.372], [9.202, 10.196, 5.628], [6.431, 1.612, 11.593], [0.176, 9.542, 5.959], [2.379, 6.974, 13.214], [9.549, 5.746, 5.88], [3.721, 2.877, 11.138], [8.136, 8.463, 11.999], [5.148, 8.707, 5.988], [6.307, 1.23, 8.421], [0.181, 9.492, 7.573], [2.602, 9.104, 10.75], [3.724, 6.056, 13.064], [9.463, 8.361, 9.663], [4.063, 9.152, 10.07], [7.366, 5.221, 9.289], [5.132, 10.328, 6.244], [9.742, 6.192, 14.986], [1.743, 5.409, 6.044], [5.978, 4.854, 8.486], [0.383, 3.748, 14.547], [0.517, 6.892, 7.851], [3.575, 2.129, 9.711], [4.726, 5.607, 11.789], [0.481, 6.482, 6.277], [0.49, 7.967, 5.491], [2.345, 2.781, 5.559], [3.814, 0.568, 5.699], [4.934, 6.878, 10.78], [1.57, 8.569, 9.593], [0.165, 1.377, 12.538], [2.765, 4.144, 6.414], [6.256, 7.944, 6.919], [7.796, 4.112, 10.346], [6.206, 8.644, 13.997], [8.501, 5.274, 8.156], [7.701, 2.516, 12.176], [6.557, 0.323, 5.581], [7.849, 10.387, 6.512], [7.266, 9.42, 13.127], [2.142, 10.43, 11.454], [1.267, 0.123, 5.387], [1.036, 2.137, 9.756], [5.297, 0.058, 7.87], [2.272, 2.344, 8.73], [1.971, 1.234, 7.6], [5.749, 4.013, 7.095], [7.004, 6.656, 6.3], [8.011, 8.108, 10.383], [9.988, 2.182, 24.178], [10.047, 0.596, 19.881], [4.061, 2.323, 19.952], [9.84, 9.102, 19.473], [3.048, 0.04, 16.911], [3.59, 3.931, 24.605], [2.148, 7.43, 23.083], [4.739, 5.679, 24.171], [3.02, 3.83, 19.082], [1.801, 5.536, 18.816], [7.22, 7.412, 21.017], [9.986, 5.682, 24.186], [5.988, 5.68, 22.586], [6.03, 0.429, 24.552], [5.962, 2.136, 20.398], [2.08, 7.098, 20.95], [8.839, 7.433, 24.613], [5.028, 10.474, 19.446], [8.842, 0.438, 24.613], [6.983, 5.64, 18.582], [8.84, 3.93, 24.608], [4.737, 9.177, 24.176], [0.709, 2.099, 20.534], [0.738, 9.175, 22.601], [7.936, 9.179, 19.117], [5.995, 4.404, 17.359], [10.095, 3.815, 20.097], [0.781, 3.933, 24.551], [6.852, 3.937, 20.929], [2.243, 9.092, 18.915], [5.32, 5.938, 16.17], [3.266, 9.178, 22.789], [2.146, 0.618, 20.906], [1.773, 2.157, 18.737], [3.131, 7.204, 19.304], [8.518, 2.183, 22.789], [0.782, 0.432, 24.551], [7.404, 7.432, 23.079], [8.984, 4.758, 12.952], [3.59, 7.43, 24.604], [9.989, 9.181, 24.188], [6.157, 5.818, 20.399], [8.517, 9.184, 22.802], [3.262, 5.68, 22.788], [1.904, 8.989, 16.675], [0.745, 2.181, 22.596], [1.997, 3.898, 20.959], [7.128, 0.554, 20.967], [0.736, 5.685, 22.599], [3.269, 2.179, 22.794], [6.031, 3.937, 24.551], [3.1, 0.472, 19.131], [3.591, 0.428, 24.607], [6.378, 9.214, 20.391], [7.554, 4.023, 16.224], [9.987, 7.167, 19.944], [3.973, 3.784, 17.295], [7.404, 0.433, 23.085], [4.339, 5.315, 19.647], [8.516, 5.683, 22.798], [6.03, 7.426, 24.547], [9.218, 9.487, 15.974], [7.401, 3.933, 23.079], [0.574, 5.586, 20.497], [4.737, 2.18, 24.184], [8.523, 0.624, 16.589], [5.991, 2.186, 22.601], [3.118, 7.417, 17.198], [0.78, 7.432, 24.561], [5.991, 9.176, 22.594], [2.152, 3.93, 23.078], [2.154, 0.429, 23.08], [8.049, 7.911, 16.391], [6.408, 2.729, 18.553], [3.937, 4.458, 10.936], [5.601, 8.597, 16.697], [3.17, 5.554, 15.869], [7.093, 6.194, 14.248], [0.17, 9.328, 12.631], [8.52, 9.926, 14.059], [9.082, 6.156, 17.249], [8.83, 2.478, 18.24], [2.336, 7.809, 14.607], [8.658, 2.231, 14.564], [0.624, 9.943, 15.287], [5.038, 7.768, 19.675], [2.027, 1.704, 14.478], [10.482, 8.848, 17.566]]}, "structure_after_r2SCAN": {"cell_angstrom": [10.5, 10.5, 30.0], "elements": "Si O O O O O O Si O Si O O Si O Si Si O O O O O O O Si O Si Si Si O Si O O Si O Si O O O Si Si O O O O O O Si Si O O O O O O Si Si O O O O O Si Si O O O O Si O Si O Si Hf O O Hf O O Hf Hf Hf O O Hf O O Hf O O O O O O Hf Hf O O Hf O O O O O O O O Hf O O Hf O O Hf Hf O O Hf O O O O O O Hf O Hf O O O Hf O O O Hf Hf Hf Hf O O O O O Hf Hf O O O Ba Pb Ba Ba O Pb Ba O Ba O O Ba O", "tags": "1110101010101110100110010101011000111110100101100001110011010011010000012111122211122211212122121112111211122212212212112221211112122121212122221111111111111111", "positions_angstrom": [[8.649, 3.721, 11.629], [4.94, 2.148, 11.984], [1.093, 5.805, 13.021], [4.388, 4.452, 6.272], [2.343, 7.728, 11.765], [7.135, 4.186, 6.205], [2.288, 2.687, 11.967], [8.097, 5.47, 6.58], [10.155, 3.392, 11.2], [2.338, 1.19, 6.016], [6.47, 1.389, 9.999], [5.652, 2.505, 7.649], [5.253, 8.086, 9.781], [7.55, 6.554, 10.126], [10.426, 5.016, 13.901], [0.326, 8.301, 8.641], [6.668, 8.907, 9.994], [5.387, 7.601, 8.25], [7.51, 8.94, 7.183], [6.646, 0.17, 12.381], [6.114, 5.004, 12.295], [2.685, 3.723, 7.984], [7.8, 0.941, 7.774], [0.785, 2.233, 11.364], [9.202, 10.196, 5.628], [6.412, 1.555, 11.596], [0.176, 9.542, 5.959], [2.371, 6.845, 13.122], [9.549, 5.746, 5.88], [3.709, 2.838, 11.14], [8.14, 8.416, 11.956], [5.148, 8.707, 5.988], [6.307, 1.23, 8.421], [0.181, 9.492, 7.573], [2.62, 9.042, 10.785], [3.785, 6.028, 13.038], [9.451, 8.322, 9.623], [4.057, 9.112, 10.059], [7.37, 5.192, 9.291], [5.132, 10.328, 6.244], [9.827, 6.087, 14.934], [1.743, 5.409, 6.044], [5.978, 4.854, 8.486], [0.409, 3.592, 14.487], [0.517, 6.892, 7.851], [3.578, 2.112, 9.7], [4.761, 5.567, 11.756], [0.481, 6.482, 6.277], [0.49, 7.967, 5.491], [2.345, 2.781, 5.559], [3.814, 0.568, 5.699], [4.943, 6.837, 10.749], [1.534, 8.668, 9.605], [0.158, 1.243, 12.459], [2.765, 4.144, 6.414], [6.256, 7.944, 6.919], [7.829, 4.056, 10.299], [6.152, 8.505, 13.877], [8.501, 5.274, 8.156], [7.678, 2.468, 12.14], [6.557, 0.323, 5.581], [7.849, 10.387, 6.512], [7.24, 9.319, 13.085], [2.28, 10.306, 11.656], [1.267, 0.123, 5.387], [1.049, 2.079, 9.75], [5.297, 0.058, 7.87], [2.272, 2.344, 8.73], [1.971, 1.234, 7.6], [5.749, 4.013, 7.095], [7.004, 6.656, 6.3], [8.01, 8.073, 10.352], [10.048, 1.807, 23.913], [10.061, 0.335, 19.647], [4.125, 1.948, 19.676], [9.985, 8.816, 19.383], [3.106, -0.277, 16.694], [3.65, 3.556, 24.339], [2.207, 7.055, 22.818], [4.798, 5.304, 23.906], [3.082, 3.459, 18.798], [1.889, 5.18, 18.55], [7.278, 7.025, 20.756], [10.046, 5.307, 23.921], [6.048, 5.305, 22.321], [6.09, 0.054, 24.287], [6.032, 1.762, 20.129], [2.196, 6.729, 20.691], [8.898, 7.058, 24.348], [5.096, 10.07, 19.14], [8.901, 0.063, 24.348], [7.152, 5.199, 18.368], [8.899, 3.555, 24.343], [4.796, 8.802, 23.911], [0.774, 1.762, 20.281], [0.797, 8.8, 22.336], [8.103, 8.799, 18.979], [5.975, 4.078, 17.136], [10.173, 3.503, 19.918], [0.841, 3.558, 24.286], [6.938, 3.551, 20.669], [2.286, 8.756, 18.7], [5.317, 5.703, 16.076], [3.325, 8.803, 22.524], [2.191, 0.255, 20.642], [1.824, 1.81, 18.468], [3.199, 6.864, 19.02], [8.577, 1.808, 22.524], [0.841, 0.057, 24.286], [7.463, 7.057, 22.814], [9.014, 4.674, 12.923], [3.649, 7.055, 24.338], [10.048, 8.806, 23.923], [6.239, 5.433, 20.132], [8.576, 8.809, 22.537], [3.322, 5.305, 22.522], [1.883, 8.714, 16.452], [0.804, 1.806, 22.33], [2.11, 3.548, 20.684], [7.164, 0.172, 20.711], [0.796, 5.31, 22.334], [3.328, 1.804, 22.529], [6.09, 3.562, 24.286], [3.174, 0.135, 18.884], [3.65, 0.053, 24.342], [6.455, 8.832, 20.146], [7.431, 3.701, 15.914], [10.099, 6.834, 19.745], [3.966, 3.377, 16.95], [7.464, 0.058, 22.82], [4.489, 4.906, 19.214], [8.575, 5.308, 22.533], [6.089, 7.051, 24.282], [9.192, 9.34, 15.951], [7.461, 3.558, 22.814], [0.681, 5.242, 20.255], [4.796, 1.805, 23.918], [8.503, 0.463, 16.562], [6.05, 1.811, 22.336], [3.099, 7.126, 16.946], [0.84, 7.057, 24.296], [6.05, 8.801, 22.329], [2.212, 3.555, 22.813], [2.213, 0.054, 22.815], [7.989, 7.772, 16.285], [6.438, 2.387, 18.298], [3.926, 4.418, 10.946], [5.531, 8.484, 16.521], [3.21, 5.251, 15.669], [7.148, 6.039, 14.251], [0.165, 9.192, 12.629], [8.485, 9.777, 14.041], [9.142, 6.128, 17.246], [8.88, 2.461, 18.01], [2.238, 7.748, 14.463], [8.741, 2.014, 14.455], [0.581, 9.841, 15.222], [5.108, 7.375, 19.424], [2.138, 1.488, 14.44], [10.496, 8.542, 17.428]]}, "run_times": ["melt and quench of 2 cells with the learned potential PET-MAD, 64 runs (160 atoms): 2,989 to 5,808 s each on 4 vCPUs (AMD EPYC, Intel Xeon).", "r²SCAN relaxation, 128 runs (160 atoms): 133 to 1,210 s each on 16 vCPUs (AMD EPYC, Intel Xeon).", "HSE06 single point, 4 runs (160 atoms): 426 to 1,100 s each on 16 vCPUs (AMD EPYC, Intel Xeon)."]}